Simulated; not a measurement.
{"formula": "ZrPd6Zn5", "space_group": "Cmmm", "property": "electric field gradients and quadrupole couplings", "method": {"name": "r²SCAN", "program": "our DFT code", "known_error": "In our tests on 74 crystals, 83 quadrupole couplings of various elements lay typically 10% from the measured ones, and within 25% four times in five, though small ones can be far off."}, "notes": ["The gradients are for atoms at rest. Vzz is the tensor's principal value of largest size. A coupling is the size of eQVzz/h, for the isotope's tabulated quadrupole moment Q (Stone, IAEA, INDC(NDS)-0833, 2021). A site's number counts its element's sites in the structure's order."], "caution": "Some of these results are doubtful; see the notes after them.", "values": {"sites": {"Zr": {"Vzz_1e21_V_per_m2": -3.71, "asymmetry": 0.82, "isotope": "91Zr", "quadrupole_coupling_size_MHz": 15.8, "highest_NQR_line_MHz": 4.3}, "Pd1": {"Vzz_1e21_V_per_m2": -3.92, "asymmetry": 0.56, "isotope": "105Pd", "quadrupole_coupling_size_MHz": 62.5, "highest_NQR_line_MHz": 17.8}, "Pd2": {"Vzz_1e21_V_per_m2": 6.05, "asymmetry": 0.05, "isotope": "105Pd", "quadrupole_coupling_size_MHz": 96.5, "highest_NQR_line_MHz": 28.9}, "Zn1": {"Vzz_1e21_V_per_m2": -2.69, "asymmetry": 0.05, "Vzz_axis": "along c", "isotope": "67Zn", "quadrupole_coupling_size_MHz": 7.92, "highest_NQR_line_MHz": 2.38}, "Zn2": {"Vzz_1e21_V_per_m2": -2.21, "asymmetry": 0.42, "Vzz_axis": "along c", "isotope": "67Zn", "quadrupole_coupling_size_MHz": 6.52, "highest_NQR_line_MHz": 1.89}, "Zn3": {"Vzz_1e21_V_per_m2": -1.49, "asymmetry": 0.44, "Vzz_axis": "along c", "isotope": "67Zn", "quadrupole_coupling_size_MHz": 4.39, "highest_NQR_line_MHz": 1.27}}}, "structure": {"cell": {"a": 4.088, "b": 12.169, "c": 7.087}, "sites": [["Zr", "2a", 0, 0, 0], ["Pd", "4l", 0, 0.5, 0.2581], ["Pd", "8n", 0, 0.1691, 0.2586], ["Zn", "2d", 0, 0, 0.5], ["Zn", "4i", 0, 0.3268, 0], ["Zn", "4j", 0, 0.3371, 0.5]], "relaxed_in": "r²SCAN", "starting_structure": "a calculated one from the Alexandria database"}, "ground_state": {"method": "r²SCAN", "program": "our DFT code", "energy_above_hull_meV_per_atom": 27, "magnetic_order": "none"}, "notes_on_the_results": {"notes": ["The gradient at Pd1 and Pd2 is what is left of large parts that cancel. In our repeats of gradients over 0.3 × 10²¹ V/m² that passed our other checks, our DFT code's and VASP's sizes differed by over a quarter at 3 of 36 sites of Pd and 12 of 55 of Pt.", "At Zr, Pd1 and Pd2, a coarser mesh of k-points may change the gradient by up to a quarter, or by 0.04 × 10²¹ V/m² where it is small.", "Where the asymmetry is near 1, Vzz's sign and axis say little."]}, "run_times": {"this_property": ["Our DFT code, r²SCAN single point with electric field gradients (12 atoms, 1,120 k-points): 18 s on 16 vCPUs (AMD EPYC).", "Our DFT code, r²SCAN single point with electric field gradients (12 atoms, 480 k-points): 31 s on 4 vCPUs (AMD EPYC).", "Together these used 6.9 vCPU-minutes."]}}